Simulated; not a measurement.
{"formula": "YMgGa", "space_group": "P6_3/mmc", "property": "relaxed structure and formation energy", "method": {"name": "r²SCAN", "program": "dft", "known_error": "On alloys and other crystals with few anions or none in our tests, it missed measured formation enthalpies by 0.05 eV per atom and volumes by 1.5% on average. Its competing phases and elements may have used any of our builds. Put on one zero, their energies agreed within 0.13 meV per atom in nine of ten, but about one magnetic run in fifty ended in another state."}, "notes": ["The hull is built from a list of measured and predicted phases of these elements, in the same method. Most of those were relaxed by a learned potential and then loosely by DFT, which in a few left the potential's cell as it was.", "In our tests the cohesive energies of 22 transition metals missed by 0.4 eV per atom on average, and a compound carries its elements' errors in proportion.", "The states at the Fermi level are averaged over about 0.1 eV.", "The formation energy is relative to hcp Y (ferromagnetic in r²SCAN, unlike the real metal; the moments lower that metal by about 40 meV per Y atom), hcp Mg and α-Ga."], "values": {"formation_energy_eV_per_atom": -0.519, "energy_above_hull_meV_per_atom": 61, "cohesive_energy_eV_per_atom": 3.41, "band_gap_eV": 0.0, "states_at_fermi_level_per_eV_per_atom": 0.16, "unenhanced_sommerfeld_coefficient_mJ_per_K2_per_mol_of_atoms": 0.38, "density_g_per_cm3": 4.59, "volume_Å3_per_atom": 22.05, "magnetic_order": "none", "dimensions_of_bonding": 3, "is_polar": false, "nearest_neighbours_Å": {"Y–Ga": 2.88, "Mg–Mg": 3.07}, "neighbours": {"Y": "5 Ga (3 at 2.88 and 2 at 3.07 Å) and 6 Mg at 3.26 Å", "Mg": "2 Mg at 3.07 Å, 6 Ga at 3.26 Å and 6 Y at 3.26 Å", "Ga": "5 Y (3 at 2.88 and 2 at 3.07 Å) and 6 Mg at 3.26 Å"}, "lowest_mixture_of_other_formulas": [{"formula": "Y2MgGa2", "space_group": "P4/mbm", "share_of_atoms": 0.833, "formation_energy_eV_per_atom": -0.636, "structure_is_from": "the Materials Project"}, {"formula": "Mg", "share_of_atoms": 0.167}], "energy_above_that_mixture_meV_per_atom": 11}, "measured": ["Measured on YMgGa (P-62m): volume 22.47 Å³/atom (293 K, diffraction)."], "structure": {"cell": {"a": 4.988, "c": 6.14}, "sites": [["Y", "2c", "1/3", "2/3", 0.25], ["Mg", "2a", 0, 0, 0], ["Ga", "2d", "1/3", "2/3", 0.75]], "relaxed_in": "r²SCAN", "before_relaxation": {"source": "a calculated one from the Open Quantum Materials Database", "space_group": "Pnma", "cell": {"a": 6.145, "b": 4.989, "c": 8.7}, "sites": [["Y", "4c", 0.2377, 0.25, 0.0824], ["Mg", "4c", 0.0047, 0.25, 0.7412], ["Ga", "4c", 0.2374, 0.25, 0.4151]]}}, "notes_on_the_results": {"notes": ["DFT reaches this structure both by itself and after a learned potential has taken the relaxation's first steps. No distortion of lower symmetry was looked for, except any that an order of spins or orbitals brings, so the crystal may be unstable against one.", "The crystal's relaxation began in space group Pnma with 12 atoms in the primitive cell, and ended within 0.03 Å of the higher symmetry of space group P6_3/mmc.", "The crystal lies 61 meV per atom above another structure of this formula, a measured one (COD 2216819) in space group P-62m. That structure has a formation energy of −0.580 eV per atom and 22.5 Å³ per atom, and is listed with 9 atoms in its primitive cell. On its own mesh of k-points, that structure's gap is zero in r²SCAN.", "No lower state came from starting with parallel spins.", "Its electrons could fill whole bands, but these overlap the next by at least 1.79 eV."]}, "run_times": {"relaxation_and_ground_state": ["The learned potential PET-MAD, first guess at the structure, which DFT may not use (12 atoms): 12 s on 4 vCPUs (Intel Xeon).", "r²SCAN single point, 10 runs: from 7 s (6 atoms, 294 k-points, light settings) to 28 s (12 atoms, 36 k-points, spin-polarised) on 4 vCPUs (Intel Xeon), summing to 2.8 min.", "r²SCAN relaxation, 4 runs (12 atoms): from 5 s (72 k-points, 4 steps) to 13 s (144 k-points, 6 steps) on 16 vCPUs, summing to 33 s.", "r²SCAN relaxation (6 atoms, 384 k-points, 2 steps): 14 s on 4 vCPUs (Intel Xeon).", "r²SCAN single point with band energies (6 atoms, 448 k-points, bands at 150 k-points): 17 s on 4 vCPUs (Intel Xeon).", "Together these used 23 vCPU-minutes."]}}